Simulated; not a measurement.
{"formula": "YMg2Ag4Zn", "space_group": "R-3m", "property": "plasma frequency and Fermi velocity", "method": {"name": "r²SCAN", "program": "The DFT code and BoltzTraP2 26.3.1", "known_error": "In our tests on 28 metals, its plasma frequencies missed the measured ones by 13% in the median and were mostly too high, most of all in the magnets Fe and FeSn, at 1.7 and 2.6 times the measured."}, "notes": ["BoltzTraP2 interpolated the bands from 396 irreducible k-points. The sums over the Fermi surface are at 300 K, without spin–orbit coupling. The plasma frequency is Drude's, unscreened. All electrons are taken to have one mean free path λ, which isn't calculated. Correlations that make electrons heavier are left out."], "structure": {"cell": {"a": 4.614, "c": 25.15}, "sites": [["Y", "3a", 0, 0, 0], ["Mg", "6c", 0, 0, 0.243], ["Ag", "6c", 0, 0, 0.1292], ["Ag", "6c", 0, 0, 0.3955], ["Zn", "3b", 0, 0, 0.5]], "relaxed_in": "r²SCAN", "starting_structure": "a calculated one from the Alexandria database"}, "values": {"plasma_frequency_eV": 5.93, "rms_fermi_velocity_1e5_m_per_s": 7.8, "resistivity_times_mean_free_path_1e-16_ohm_m2": 11.4, "lowest_plasma_frequency_eV": 5.87, "highest_plasma_frequency_eV": 5.96, "resistivity_times_mean_free_path_along_best_axis_1e-16_ohm_m2": 11.3, "resistivity_times_mean_free_path_along_worst_axis_1e-16_ohm_m2": 11.6}, "ground_state": {"method": "r²SCAN", "program": "dft", "energy_above_hull_meV_per_atom": 105, "magnetic_order": "none"}, "notes_on_the_results": {"notes": ["The plasma frequency is 5.96 eV in the ab plane and 5.87 along c, with a root mean square of 5.93. On their own k-mesh, these sums have 0.43 states per eV and atom at the Fermi level.", "The resistivity times λ is 11.3 × 10⁻¹⁶ Ω m² in the ab plane and 11.6 along c, with a harmonic mean of 11.4."]}, "run_times": {"this_property": ["r²SCAN single point with band energies (8 atoms, 338 k-points, bands at 58 k-points): 26 s on 4 vCPUs (Intel Xeon).", "r²SCAN single point with band energies, 4 runs (8 atoms, 338 k-points): from 8 s (bands at 320 k-points) to 13 s (bands at 144 k-points) on 16 vCPUs, summing to 38 s.", "BoltzTraP2, band interpolation and Boltzmann transport, 3 runs (8 atoms, 6 bands): from 10 s (58 irreducible k-points) to 13 s (144 irreducible k-points) on 4 vCPUs (Intel Xeon), summing to 34 s.", "Together these used 14 vCPU-minutes."]}}